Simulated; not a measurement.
{"formula": "BaZn2SnSi", "space_group": "I4mm", "property": "plasma frequency and Fermi velocity", "method": {"name": "r²SCAN", "program": "The DFT code and BoltzTraP2 26.3.1", "known_error": "In our tests on 28 metals, its plasma frequencies missed the measured ones by 13% in the median and were mostly too high, most of all in the magnets Fe and FeSn, at 1.7 and 2.6 times the measured."}, "notes": ["BoltzTraP2 interpolated the bands from 2767 irreducible k-points. The sums over the Fermi surface are at 300 K, without spin–orbit coupling. The plasma frequency is Drude's, unscreened. All electrons are taken to have one mean free path λ, which isn't calculated. Correlations that make electrons heavier are left out."], "structure": {"cell": {"a": 4.642, "c": 10.723}, "sites": [["Ba", "2a", 0, 0, 0], ["Zn", "4b", 0, 0.5, 0.2384], ["Sn", "2a", 0, 0, 0.3761], ["Si", "2a", 0, 0, 0.6268]], "relaxed_in": "r²SCAN", "starting_structure": "a calculated one from the Open Quantum Materials Database"}, "values": {"plasma_frequency_eV": 3.58, "rms_fermi_velocity_1e5_m_per_s": 7.88, "resistivity_times_mean_free_path_1e-16_ohm_m2": 31.6, "lowest_plasma_frequency_eV": 2.77, "highest_plasma_frequency_eV": 3.93, "resistivity_times_mean_free_path_along_best_axis_1e-16_ohm_m2": 27.3, "resistivity_times_mean_free_path_along_worst_axis_1e-16_ohm_m2": 46.1}, "ground_state": {"method": "r²SCAN", "program": "dft", "energy_above_hull_meV_per_atom": 36, "magnetic_order": "none"}, "notes_on_the_results": {"notes": ["The plasma frequency is 3.93 eV in the ab plane and 2.77 along c, with a root mean square of 3.58. On their own k-mesh, these sums have 0.18 states per eV and atom at the Fermi level.", "The resistivity times λ is 27.3 × 10⁻¹⁶ Ω m² in the ab plane and 46.1 along c, with a harmonic mean of 31.6."]}, "run_times": {"this_property": ["r²SCAN single point with band energies, 6 runs (5 atoms, 400 k-points): from 16 s (bands at 66 k-points) to 35 s (bands at 320 k-points) on 4 vCPUs (AMD EPYC), summing to 2.7 min.", "r²SCAN single point with band energies, 3 runs (5 atoms, 400 k-points): from 10 s (bands at 399 k-points) to 29 s (bands at 2,767 k-points) on 16 vCPUs (AMD EPYC), summing to 55 s.", "BoltzTraP2, band interpolation and Boltzmann transport, 5 runs (5 atoms, 4 bands): from 5 s (66 irreducible k-points) to 76 s (2,767 irreducible k-points) on 4 vCPUs (AMD EPYC), summing to 1.9 min.", "Together these used 33 vCPU-minutes."]}}